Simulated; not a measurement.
{"property": "adsorption energy", "adsorbate": "SiH3(NiPr2)", "adsorbate_name": "(diisopropylamino)silane", "adsorbate_formula": "C6H17NSi", "surface": "bare Pt(111)", "series": ["Adsorption of the monoaminosilanes on bare Pt(111), changing the amino group", "Adsorption of SiH3(NiPr2) on the close-packed faces of bare metals, changing the metal"], "definition": "The energy of the slab with one adsorbate, less those of the relaxed clean slab and the free adsorbate, so that a negative one means binding. It has no zero-point, thermal or spin–orbit term.", "method": "Plane-wave PAW DFT, with a dipole correction and Gaussian smearing of 0.2 eV, extrapolated to none. r²SCAN+rVV10 relaxed the slabs at a cutoff of 570 eV with a Γ-centred 3×3 mesh. rev-vdW-DF2 and vdW-DF2 each relaxed the lowest structure and its references again, with no search of its own (so a looser form may be lower in it) and with the slab scaled to its own lattice, at 510 eV (570 for vdW-DF2). The free adsorbate is in a box, at Γ with 0.01 eV of smearing, relaxed from a conformer that the learned potential OrbMol chose. The DFT code's cutoffs are the middle of a smooth edge, and its single points have its search for lower electronic states. The slab's runs have no spin.", "slab": "The slab was cut from the bulk crystal, with 4 atomic layers. The lowest 2 are held at the bulk's places. Its cell has 64 Pt, and one adsorbate on one side, which is 0.94 per nm².", "search": "The learned potential PET-MAD with D3 and another learned potential proposed poses from 240 starts and 48 further moves. DFT took a few steps in 9 trials, and went on to relax 5. The search was for the whole molecule, and didn't look for its reactions, whose products may lie much lower. Starts were put in contact, so a barrier may lie between the gas and a structure here.", "known_errors": "Against 16 measured energies of NH₃ and small organic molecules on Cu, Ag, Au and Pt, r²SCAN+rVV10 failed our check. It missed them by 0.22 eV on average (31% of their mean), always binding too strongly, and changes between like cases by 0.22 eV (42%). The other methods' errors in the energies were 11% in rev-vdW-DF2, 34% in vdW-DF2 and 55% in RPBE (4 cases). None of those adsorbates had Si. Against the RPA on its own structures, on Cu, Ru, Mo and TiN, r²SCAN+rVV10 bound molecules more strongly by 0.42 eV on average (44%, in 38 cases), and atoms and radicals by 0.45 eV (12%, in 17). rev-vdW-DF2 did so by 21% and 13%. In 70 random cases, two searches that were at least as thorough as this one differed by over 0.05 eV in five (by up to 1.2 eV, or about 50%), and in a sixth only one of them found a minimum with the molecule whole. So a lower structure is missed in a few per cent or more. In 25 cases, 1.3 to 2 times the area moved the energy by 0.02 eV on average (1%), and 0.19 at most. On ten metallic faces two more held layers moved CO's and O's energies by 0.06 eV on average (2%), and by 0.13 at most.", "notes": ["The energies here count from the unsheared slab, with the crystal's own stacking."], "adsorption_energy_eV": {"r²SCAN+rVV10": -1.03, "rev-vdW-DF2": -0.82, "vdW-DF2": -0.71}, "agreement": "The 3 functionals agree on the sign. They span 0.32 eV, or 31% of r²SCAN+rVV10's value.", "lower_product_from_another_start": {"about": "So in r²SCAN+rVV10 the whole adsorbate is at best metastable. The barrier to this wasn't calculated and may be high, and other products may lie lower.", "binding": "It is split into C6H14NSi (bonded to the surface's Pt) and 3 × H (bonded to the surface's Pt). Within the adsorbate 3 Si–H bonds opened.", "energy_from_the_same_zero_eV": {"r²SCAN+rVV10": -4.99, "rev-vdW-DF2": -4.35, "vdW-DF2": -2.77}}, "log10_of_the_desorption_rate_per_s": {"about": "Only an estimate, which takes the binding energy for the barrier. Its prefactor of 1e16 per second is assumed, and could be off by two or three powers of ten. Each 0.1 eV of error in the energy is about another, and r²SCAN+rVV10 mostly binds too strongly, so the true rate is probably higher, and may lie outside the range. A reaction may come first.", "150 °C": {"r²SCAN+rVV10": 4, "range_over_the_functionals": [4, 8]}, "300 °C": {"r²SCAN+rVV10": 7, "range_over_the_functionals": [7, 10]}}, "in_r²SCAN+rVV10": {"geometry": {"about": "A bond here is a distance within 0.4 Å of the sum of two covalent radii, or 0.3 Å with H.", "binding": "No atom of it is within bonding distance of the surface, and it has no ordinary hydrogen bond.", "pair_that_comes_nearest_to_a_bond_ang": {"adsorbate H to surface Pt": 2.42}, "height_of_its_lowest_C_over_the_outermost_Pt_ang": 3.35, "its_most_changed_bonds_free_and_adsorbed_ang": {"C–H": [[1.094, 1.107], [1.092, 1.102], [1.092, 1.102], [1.092, 1.1]]}, "largest_move_in_the_slab_but_for_H_ang": {"Pt": 0.01}, "shortest_distance_to_its_periodic_images_ang": 5.19}, "parts_of_the_energy_eV": {"straining_the_slab": 0.0, "straining_the_adsorbate": 0.03, "between_its_periodic_images_without_the_slab": -0.01, "joining_the_two_in_those_shapes": -1.05}, "rVV10's_term_within_the_whole_eV": -0.66, "bader_charges_e": {"net_on_the_adsorbate's_atoms": 0.12}, "dipole_of_the_free_adsorbate_debye": 1.41, "work_function_clean_and_covered_eV": [5.82, 5.24], "d_band_centre_of_the_clean_site_from_the_fermi_level_eV": {"Pt": -2.36}, "structure": {"about": "In Å, from the slab's nearest atom, with z along the outward normal.", "cell_ang": [[11.102, 0.0, 0.0], [-5.551, 9.615, 0.0], [0.0, 0.0, 28.0]], "adsorbate": ["Si -0.07 -0.02 6.13", "H 1.03 0.65 6.87", "H 0.05 -1.48 6.29", "H -1.35 0.44 6.76", "C -1.28 2.22 3.38", "C -0.01 1.81 4.13", "C 1.25 2.25 3.39", "N 0.00 0.39 4.46", "C 0.01 -0.59 3.37", "C 1.28 -1.43 3.37", "C -1.24 -1.46 3.37", "H -1.34 1.72 2.40", "H -2.18 1.95 3.95", "H -1.29 3.30 3.20", "H -0.02 2.35 5.09", "H 1.33 1.74 2.42", "H 2.15 2.01 3.96", "H 1.23 3.32 3.19", "H 0.00 -0.01 2.42", "H 1.36 -2.03 4.28", "H 2.17 -0.80 3.28", "H 1.28 -2.12 2.51", "H -2.15 -0.85 3.30", "H -1.23 -2.14 2.51", "H -1.30 -2.07 4.27"], "nearest_atoms_of_the_slab": ["Pt 0.00 0.00 0.00", "Pt -1.39 2.41 0.01", "Pt 1.39 2.41 0.01", "Pt -1.39 -2.41 0.02", "Pt 1.39 -2.41 0.02", "Pt -2.78 0.00 0.01", "Pt 2.78 0.00 0.01", "Pt 0.00 4.81 0.02", "Pt -4.17 2.40 0.01", "Pt 4.17 2.40 0.01", "Pt -2.77 4.81 0.02", "Pt 4.17 -2.41 0.02", "Pt 2.77 4.81 0.02", "Pt 0.00 -4.81 0.02", "Pt -4.17 -2.41 0.02"]}}, "as_the_other_functionals_relaxed_it": {"rev-vdW-DF2": {"lattice_longer_by_percent": 0.7, "distance_from_its_H_to_Pt_ang": 2.51}, "vdW-DF2": {"lattice_longer_by_percent": 4.9, "distance_from_its_H_to_Pt_ang": 2.82}}, "orbital_levels_from_the_vacuum_eV": {"about": "An empty level within 1.2 eV of the vacuum is left out.", "r²SCAN+rVV10": {"free_adsorbate": {"highest_filled": -5.15}}}, "runs_below": "They are those on the slab with its adsorbate, and any that ran out of memory. The references' had like inputs, and are left out with their warnings. The first steps were stopped after six on purpose, which the DFT code can call a failure.", "run_times": ["relaxations with a learned potential, and not DFT (89 atoms): 43 s on one shared H100.", "search for poses with the learned potential PET-MAD-S 1.6.0 and D3 (89 atoms): 1,328 s on 16 vCPUs (AMD EPYC).", "r²SCAN+rVV10 first steps from several poses in the DFT code, 3 runs (89 atoms): 807 to 2,509 s each on 8 vCPUs (AMD EPYC, Intel Xeon).", "r²SCAN+rVV10 relaxation, 5 runs (89 atoms): 157 to 1,209 s each on 8 vCPUs (AMD EPYC, Intel Xeon).", "r²SCAN+rVV10 single point, 3 runs (89 atoms): 592 to 1,893 s each on 8 vCPUs (AMD EPYC, Intel Xeon).", "rev-vdW-DF2 relaxation, 2 runs (89 atoms): 522 to 602 s each on 8 vCPUs (AMD EPYC).", "rev-vdW-DF2 single point, 2 runs (89 atoms): 229 to 258 s each on 8 vCPUs (Intel Xeon).", "vdW-DF2 relaxation, 2 runs (89 atoms): 3,395 to 3,611 s each on 8 vCPUs (Intel Xeon).", "vdW-DF2 single point, 2 runs (89 atoms): 86 to 108 s each on 16 vCPUs (AMD EPYC, Intel Xeon)."]}